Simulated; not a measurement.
{"formula": "Y4PtGe8", "space_group": "Pmm2", "property": "Bader charges", "method": {"name": "r²SCAN, with Bader's analysis of the density", "program": "our DFT code", "known_error": "In our tests on over 100 crystals, our DFT code's and VASP's mean charges of an element differed by 0.01 e in the median, and by about 0.3 e at most, in perchlorates, where our DFT code's match a calculation with all the electrons."}, "notes": ["Sites are numbered by element in the order of the structure's list, and are given only where an element's atoms differ by 0.05 e or more.", "A Bader charge is not an oxidation state: in a salt it's usually smaller, and in an alloy it also counts how the atoms share the space.", "Our own script averages the atoms' charges, and gives any maximum of the density on a bond between two like atoms of a non-metal or metalloid to those atoms.", "Electrons between the atoms, as in an electride, count as an atom's unless the density has a maximum there.", "The values leave out spin–orbit coupling."], "values": {"mean_charges_e": {"Y": 1.68, "Pt": -1.41, "Ge": -0.66}, "charges_of_unlike_sites_e": {"Y1": 1.67, "Y2": 1.63, "Y3": 1.64, "Y4": 1.77, "Ge1": -0.66, "Ge2": -0.75, "Ge3": -0.94, "Ge4": -0.21, "Ge5": -0.88, "Ge6": -0.18, "Ge7": -1.01, "Ge8": -0.67}, "mean_basin_volumes_Å3": {"Y": 15.7, "Pt": 23.1, "Ge": 23.2}}, "structure": {"cell": {"a": 3.966, "b": 4.059, "c": 16.876}, "sites": [["Y", "1a", 0, 0, 0], ["Y", "1b", 0, 0.5, 0.4865], ["Y", "1c", 0.5, 0, 0.2093], ["Y", "1d", 0.5, 0.5, 0.7], ["Pt", "1a", 0, 0, 0.7748], ["Ge", "1a", 0, 0, 0.3512], ["Ge", "1a", 0, 0, 0.6309], ["Ge", "1b", 0, 0.5, 0.1547], ["Ge", "1b", 0, 0.5, 0.8657], ["Ge", "1c", 0.5, 0, 0.5398], ["Ge", "1c", 0.5, 0, 0.8665], ["Ge", "1d", 0.5, 0.5, 0.0611], ["Ge", "1d", 0.5, 0.5, 0.3449]], "relaxed_in": "r²SCAN", "starting_structure": "a calculated one from the Alexandria database"}, "ground_state": {"method": "r²SCAN", "program": "our DFT code", "energy_above_hull_meV_per_atom": 61, "magnetic_order": "none"}, "run_times": {"this_property": ["Our DFT code, r²SCAN single point with Bader charges (13 atoms, 324 k-points): 22 s on 16 vCPUs (AMD EPYC)."]}}